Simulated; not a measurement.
{"formula": "Bi5V2O12", "space_group": "C2", "property": "magnetic ground state among collinear orders", "method": {"name": "r²SCAN+U (U = 1 eV on V)", "program": "dft", "known_error": "On oxides and halides with a U in our tests, it told rightly whether a magnet has a net moment or is an antiferromagnet in 158 of 184, missed measured ordered moments by 0.3 μB on average, and gave an order to 10 of 11 that really have none."}, "notes": ["The moments are spins alone, and a site's is that within a sphere whose radius is about 0.4 of its atom's shortest bond.", "A label such as V2 counts that element's sites, in the structure's order.", "The values with spin–orbit coupling rest on a further run, with no atom moved and the spins started along c. All the others leave it out.", "A U can give moments to a compound with one d electron that really has none, as it does the metal SrVO₃, and VO₂, whose ions really pair.", "With a U, an order of the d orbitals can distort a crystal far more than it really does."], "caution": "Some of these results are doubtful; see the notes after them.", "values": {"magnetic_order": "antiferromagnetic", "kind_of_order_is_decided_in_this_method": true, "net_moment_μB_per_formula_unit": 0.0, "site_moments_μB": {"V2": [0.78, -0.78], "O6": [0.05, -0.05]}, "with_spin_orbit": {"sizes_of_spin_moments_μB": {"V": {"from": 0.03, "to": 0.78}}}, "without_it_on_the_same_k_points": {"sizes_of_spin_moments_μB": {"V": {"from": 0.03, "to": 0.78}}}, "list_of_orders": [{"order": "the ground state's order (spins opposed in none of the V2–V2 pairs at 6.05 Å, all at 6.96 Å and all at 7.43 Å)", "energy_meV_per_magnetic_atom": -1.5}, {"order": "spins opposed in none of the V2–V2 pairs at 6.05 Å, none at 6.96 Å and all at 7.43 Å", "energy_meV_per_magnetic_atom": -1.5}, {"order": "spins opposed in all of the V2–V2 pairs at 6.05 Å, half at 6.96 Å and all at 7.43 Å", "energy_meV_per_magnetic_atom": -0.6}, {"order": "spins opposed in none of the V2–V2 pairs at 6.05 Å, all at 6.96 Å and none at 7.43 Å", "energy_meV_per_magnetic_atom": 0.0}, {"order": "parallel spins", "energy_meV_per_magnetic_atom": 0}]}, "structure": {"cell": {"a": 12.528, "b": 6.049, "c": 7.433, "beta": 107.08}, "sites": [["Bi", "2a", 0, 0, 0], ["Bi", "4c", 0.1852, 0.4963, 0.857], ["Bi", "4c", 0.1881, 0.4968, 0.3297], ["V", "2b", 0, 0.2028, 0.5], ["V", "2b", 0, 0.7365, 0.5], ["O", "4c", 0.0004, 0.0117, 0.6773], ["O", "4c", 0.0015, 0.4977, 0.3229], ["O", "4c", 0.1473, 0.2594, 0.0757], ["O", "4c", 0.1497, 0.2612, 0.5745], ["O", "4c", 0.1512, 0.7447, 0.0754], ["O", "4c", 0.1517, 0.7479, 0.5777]], "relaxed_in": "r²SCAN+U (U = 1 eV on V)", "starting_structure": "a calculated one from the Alexandria database"}, "ground_state": {"method": "r²SCAN+U", "program": "dft", "energy_above_hull_meV_per_atom": 79}, "notes_on_the_results": {"notes": ["By their coarse meshes of k-points, the list's energies can be several meV off.", "The crystal's relaxation began in space group C2/m with 19 atoms in the primitive cell, and didn't keep that symmetry.", "Spins are parallel out to 6.05 Å, and opposed in all of the V2–V2 pairs at 6.96 Å and in all at 7.43 Å.", "This is the lowest state found from seven collinear starts. The list's distances and energies, per magnetic atom, are from rougher runs with fewer k-points, on the structure relaxed from parallel spins. With the full k-points, and relaxed only where that promised a gain, this state lies 1.5 meV per magnetic atom below parallel spins. Relaxing this order promised next to no gain, so its structure is the one to which the parallel start relaxed. The list leaves out further states, from +0.6 up. The atoms that count as magnetic here are half of the V.", "The electrons with a U may settle in several states, and this is the lowest that a search found in this cell. The orbitals with a U have less symmetry than the starting structure, and the atoms were free to follow."]}}